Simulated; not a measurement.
{"formula": "Cd3ZnTe4", "space_group": "P-43m", "property": "point defect", "of": {"defect": "Te vacancy"}, "method": {"name": "r²SCAN+rVV10 supercell at one k-point, searched from several starting structures in PBEsol, corrected for its size, and set against HSE06's band edges, with the energies of the states that are stable or nearly so from a larger supercell of 96 atoms", "program": "VASP 6.6.1, with our DFT code for the band edges and the permittivity, and pydefect 0.10.1 for the correction", "known_error": "Seven anion vacancies' levels were 0.6 eV from measured ones on average; formation energies were 0.5 eV off for Schottky and Frenkel pairs, nearly all in halides, and a like calculation of neutral oxygen vacancies was 0.8 eV off; those tests had no larger supercell."}, "notes": ["Charges from +2 to −4 were calculated, in a supercell of 48 atoms whose images lie 11.1 Å apart. There, at one mean-value k-point, away from Γ, VASP relaxed 21 defect structures with PBEsol, and then, with r²SCAN+rVV10, the best at each charge that the defect held. A relaxation stops, often at its first step in the second functional, once it is predicted to gain under 4 meV more in the first or 8 meV in the second, and that gain is counted. One that runs out of steps may have up to 50 meV left. The size correction (after Kumagai and Oba) uses a static permittivity of 10.5.", "The remaining notes are on the crystal's structure and ground state.", "The gap in r²SCAN+rVV10 is typically 20 to 30% too narrow, by our tests.", "With spin–orbit coupling a gap in r²SCAN+rVV10 is usually too narrow, so it needn't be nearer the real one than the gap without."], "caution": "Some of these results are doubtful; see the notes after them.", "values": {"host_band_gap_eV": 1.71, "stable_charges": [2, 0, -2], "transition_levels": [{"charges": "+2/0", "above_valence_band_eV": 0.61, "below_conduction_band_eV": 1.1}, {"charges": "0/-2", "above_valence_band_eV": 1.58, "below_conduction_band_eV": 0.13}], "formation_energy_with_fermi_level_at_valence_band_top_eV": {"+2": 0.33, "0": 1.56, "-1": 3.42, "-2": 4.72, "-3": 7.42}, "formation_energy_with_fermi_level_in_mid_gap_eV": 1.56, "growth_for_these_energies": {"favours_the_defect": "most", "chemical_potentials_from_elements_at_0_K_eV": {"Te": -1.03}, "in_equilibrium_with": ["the phases into which the crystal would decompose, in its place", "elemental Cd", "solid CdTe from the Materials Project"]}, "opposite_growth": {"chemical_potentials_from_elements_at_0_K_eV": {"Te": 0.0}, "in_equilibrium_with": ["the phases into which the crystal would decompose, in its place", "elemental Te"], "adds_to_formation_energy_eV": 1.03}, "capture_of_a_carrier": {"charge_before": -2, "captures": "hole", "zero_phonon_line_eV": 1.3, "relaxation_energy_eV": 0.18, "mean_phonon_energy_meV": 17, "huang_rhys_factor": null, "classical_barrier_to_nonradiative_capture_eV": 1.79, "emission_peak_if_radiative_eV": 1.12, "emission_width_at_300_K_eV": 0.23}}, "structure": {"cell": {"a": 6.406}, "sites": [["Cd", "3c", 0, 0.5, 0.5], ["Zn", "1a", 0, 0, 0], ["Te", "4e", 0.2393, 0.2393, 0.2393]], "relaxed_in": "r²SCAN+rVV10", "starting_structure": "an ordered model of a disordered alloy, made by putting other elements into a structure from the Materials Project or the Crystallography Open Database and relaxing it with the learned potential PET-OMat"}, "ground_state": {"method": "r²SCAN+rVV10", "program": "our DFT code", "energy_above_hull_meV_per_atom": 8, "magnetic_order": "none"}, "notes_on_the_results": {"notes": ["Aligned by the mean electrostatic potential, HSE06's valence-band top lies 0.23 eV below r²SCAN+rVV10's, and its conduction-band bottom 0.20 eV above r²SCAN+rVV10's, whose gap is 1.28 eV with the supercell's settings. These values leave out spin–orbit coupling, which narrows the ground state's gap by 0.26 eV. Unless it is said below, a deep level stays put while those edges move, so its depth changes by that edge's shift.", "With r²SCAN+rVV10, VASP also relaxed the states that are stable or nearly so in a larger supercell, of 96 atoms whose images lie 15.7 Å apart, and corrected them likewise. That changed their energies by −0.02 eV at +2, +0.04 eV at +1, −0.11 eV at 0, −0.05 eV at −1 and −0.09 eV at −2. The results include those changes, while the structures, the relaxation that follows a capture and any other state's energy are the first cell's. Counting from the valence-band top, the first cell alone gave (+2/0) at 0.66 eV; (0/−2) at 1.57 eV. A still larger cell might move the formation energy by up to as much again, either way.", "The level (+2/0) takes more than one electron at once (negative U), and there the charge +1 lies 0.62 eV higher with its electron self-trapped (and its self-interaction taken out). The level (0/−2) takes more than one electron at once (negative U), and there the charge −1 lies 0.28 eV higher.", "At a charge of +2, its nearest Zn (at first 2.66 Å away) moves about 0.7 Å outwards, and its 3 nearest Cd (at first 2.82 Å away) move about 0.65 Å outwards. At a charge of 0, its nearest Zn (at first 2.66 Å away) moves about 0.75 Å outwards, and its 3 nearest Cd (at first 2.82 Å away) move about 0.7 Å inwards. At a charge of −2, one Cd atom nearby moves 1.7 Å towards the site, and then has 1 Zn at 2.63 Å, 2 Te at 3.08 to 3.12 Å and 1 Cd at 3.29 Å, while 2 other Cd atoms move 0.8 to 0.9 Å towards the site.", "These energies put the crystal 8 meV per atom above its competing phases of other formulas, which is within the functional's error, so it is taken as level with them, which narrows the chemical potentials' range or fixes them.", "At a charge of −2 the defect can capture a hole from the valence-band top, which frees 1.30 eV. The atoms then move, by 16.8 amu^½ Å in mass-weighted distance, and give 0.18 eV to phonons, so the emission peaks at 1.12 eV. Of that relaxation, 0.04 eV is the correction for the cell's size, mostly for the ions' polarisation beyond it. The motion and its forces are only those within the cell. By the forces that set off that motion, the phonons' mean energy is 17 meV, and so the Huang–Rhys factor is 11. That makes the band 0.13 eV wide at half its height in the cold, and 0.23 eV at 300 K. The two states' parabolas cross 1.8 eV up, which is the classical barrier to capture without light. Any error in HSE06's gap passes into these energies. This capture is at the level (−1/−2), 1.30 eV above the valence-band top and 0.41 eV below the conduction-band bottom. That isn't among the levels above, since the state at a charge of −1 misses being stable by 0.28 eV where it comes nearest. In that state, with one unpaired electron and 45% of the atoms' spin on two Cd, one Cd atom nearby moves 1.0 Å towards the site, and then has 2 Cd at 2.88 to 2.93 Å and 3 Te at 2.97 to 3.07 Å, while 2 other Cd atoms move 0.8 Å towards the site. Stiff modes rule the phonons' mean energy, and far softer ones the atoms' motion, so that Huang–Rhys factor can't be trusted. In our tests in GaN, this method's emission peaks were 0.15 to 0.9 eV too low.", "That near the conduction-band bottom, and at so high a charge, (0/−2) may not lie in the gap at all, given the error of the correction for the cell's size.", "With the Fermi level at the valence-band top, the formation energy is 1.56 eV at a charge of +1 and 9.91 eV at −4. By these runs those charges are never stable, and in a larger cell the defect may not keep −4.", "At a charge of −3, where it isn't stable, the last carriers may be the band's own, which only so small a cell holds near the defect. The size correction reaches 1.8 eV in the first supercell, so the energy at a charge of −3 is less sure. The level (0/−2) lies inside r²SCAN's own conduction band, and would leave the gap if it moved with that edge to HSE06's. Only the nearest neighbours are listed, so longer bonds may be left out."]}, "run_times": {"this_property": ["Our DFT code, r²SCAN single point, 2 runs (8 atoms): 6 s (32 k-points) and 8 s (128 k-points) on 4 vCPUs (AMD EPYC).", "Our DFT code, r²SCAN single point with band energies, 3 runs (8 atoms): from 8 s (32 k-points, bands at 19 k-points) to 10 s (5×5×5 k-mesh, bands at 4 k-points) on 4 vCPUs (AMD EPYC), summing to 26 s.", "Our DFT code, HSE06 single point with band energies (8 atoms, 54 k-points, bands at 1 k-point): 37 s on 16 vCPUs (AMD EPYC).", "Our DFT code, r²SCAN DFPT Γ-point phonons, permittivity and Born charges with their ground state (8 atoms, 5×5×5 k-mesh, 7×7×7 k-mesh for the density and further k-points of its own for the field's response): 77 s on 16 vCPUs (AMD EPYC).", "pydefect, finite-size charge corrections, 33 runs: 1 to 3 s each on 4 vCPUs (AMD EPYC), summing to 69 s.", "Its runs, timed or not, include those on the perfect crystal, and any on an element, but not those behind its hull of competing phases."]}}